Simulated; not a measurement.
{"formula": "Ba2Ag", "space_group": "Pnma", "property": "Bader charges", "method": {"name": "r²SCAN, with Bader's analysis of the density", "program": "our DFT code", "known_error": "In our tests on over 100 crystals, our DFT code's and VASP's mean charges of an element differed by 0.01 e in the median, and by about 0.3 e at most, in perchlorates, where our DFT code's match a calculation with all the electrons."}, "notes": ["Sites are numbered by element in the order of the structure's list, and are given only where an element's atoms differ by 0.05 e or more.", "A Bader charge is not an oxidation state: in a salt it's usually smaller, and in an alloy it also counts how the atoms share the space.", "Our own script averages the atoms' charges, and gives any maximum of the density on a bond between two like atoms of a non-metal or metalloid to those atoms.", "Electrons between the atoms, as in an electride, count as an atom's unless the density has a maximum there."], "caution": "The crystal's structure or ground state is in some doubt; see the notes after the results.", "structure": {"cell": {"a": 10.238, "b": 4.443, "c": 11.99}, "sites": [["Ba", "4c", -0.0005, 0.25, 0.2011], ["Ba", "4c", 0.3075, 0.25, 0.9798], ["Ag", "4c", 0.234, 0.25, 0.6947]], "relaxed_in": "r²SCAN", "starting_structure": "a calculated one from the Alexandria database"}, "values": {"mean_charges_e": {"Ba": 0.82, "Ag": -1.65}, "charges_of_unlike_sites_e": {"Ba1": 0.91, "Ba2": 0.74}, "mean_basin_volumes_Å3": {"Ba": 42.4, "Ag": 51.6}}, "ground_state": {"method": "r²SCAN", "program": "our DFT code", "energy_above_hull_meV_per_atom": 21, "magnetic_order": "none"}, "notes_on_the_results": {"notes": ["The remaining notes are on the crystal's structure and ground state.", "The crystal's relaxation moved far from the starting structure.", "Another structure of this formula, one built by analogy with a form of Mg₂Ag, in space group I4/mmm, lies 19 meV per atom below the crystal."]}, "run_times": {"this_property": ["Our DFT code, r²SCAN single point with Bader charges (12 atoms, 192 k-points): 21 s on 16 vCPUs (Intel Xeon)."]}}